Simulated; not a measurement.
{"formula": "AgCd2GaS4", "space_group": "Pmn2_1", "property": "Seebeck coefficient against doping and temperature", "of": {"carriers": "electrons"}, "method": {"name": "Boltzmann equation at a constant relaxation time, on r²SCAN's bands with spin–orbit coupling", "program": "The DFT code and BoltzTraP2 26.3.1", "known_error": "In our only tests with gaps over 1 eV in r²SCAN, on three oxides and TiCoSb, whose gaps reach 2.2 eV, it fell short of all 14 measured coefficients, typically by a third. Our checks add no k-points between the lines that a note describes, so a value can occasionally be off by several times what they show, above all where many bands cross near an edge, as in a supercell."}, "notes": ["Each mass is that of one parabolic band with as many electrons and the same conductivity or Seebeck coefficient.", "The values without an axis are for grains of all orientations side by side.", "While one sign of carrier conducts, the coefficient depends on how the relaxation time changes with energy, and not on its length. The second set of values has scattering in proportion to the density of states, which in doped crystals missed measurements by more, nearly always falling short, and sometimes had the wrong sign.", "The highest power factor is sought among the dopings of 10¹⁷ to 10²¹ per cm³ that give the coefficient the carriers' own sign, and leave the Fermi level within 0.5 eV of the gap.", "Doping only moves the Fermi level in the static crystal's bands, which is crude at 10²¹ per cm³. Phonon drag and polarons are left out, and whether the crystal can be so doped or so heated isn't calculated.", "The remaining notes are on the crystal's structure and ground state.", "r²SCAN puts Cu's and Ag's filled d levels too high, so such a compound's gap is typically 0.6 to 1.1 eV too narrow, and can close."], "structure": {"cell": {"a": 8.178, "b": 6.926, "c": 6.631}, "sites": [["Ag", "2a", 0, 0.1596, 0], ["Cd", "4b", 0.2472, 0.3239, 0.496], ["Ga", "2a", 0, 0.8228, 0.4998], ["S", "2a", 0, 0.1338, 0.6146], ["S", "2a", 0, 0.8201, 0.1557], ["S", "4b", 0.2324, 0.6749, 0.6125]], "relaxed_in": "r²SCAN", "starting_structure": "a measured one from the Crystallography Open Database"}, "values": {"net_doping_per_cm3": [1e+18, 1e+19, 1e+20, 1e+21], "seebeck_coefficient_microvolt_per_K": {"300 K": [-269, -104, -28, null], "600 K": [-360, -176, -56, null], "900 K": [-416, -226, -82, null]}, "seebeck_coefficient_with_scattering_by_density_of_states_microvolt_per_K": {"300 K": [-221, -68, -10, null], "600 K": [-306, -127, -21, null], "900 K": [-358, -170, -36, null]}, "seebeck_coefficient_by_axis_microvolt_per_K": {"a": {"300 K": [null, -105, -28, null], "600 K": [-360, -176, -56, null], "900 K": [-416, -226, -82, null]}, "b": {"300 K": [-269, -104, -28, null], "600 K": [-360, -176, -55, null], "900 K": [-416, -226, -82, null]}, "c": {"300 K": [-269, -105, -28, null], "600 K": [-361, -176, -56, null], "900 K": [-417, -226, -82, null]}}, "conductivity_over_relaxation_time_1e18_per_ohm_m_s": {"300 K": [0.16, 1.5, 11, null], "600 K": [0.15, 1.4, 11, null], "900 K": [0.14, 1.3, 11, null]}, "conductivity_over_relaxation_time_by_axis_1e18_per_ohm_m_s": {"a": {"300 K": [null, 1.4, 11, null], "600 K": [0.14, 1.3, 11, null], "900 K": [0.13, 1.3, 10, null]}, "b": {"300 K": [0.15, 1.4, 11, null], "600 K": [0.14, 1.4, 11, null], "900 K": [0.13, 1.3, 10, null]}, "c": {"300 K": [0.17, 1.6, 12, null], "600 K": [0.16, 1.5, 12, null], "900 K": [0.15, 1.4, 12, null]}}, "undoped_seebeck_coefficient_microvolt_per_K": {"900 K": -746}, "undoped_seebeck_coefficient_with_scattering_by_density_of_states_microvolt_per_K": {"900 K": -862}, "undoped_seebeck_coefficient_by_axis_microvolt_per_K": {"a": {"900 K": -780}, "b": {"900 K": -696}, "c": {"900 K": -763}}, "undoped_conductivity_over_relaxation_time_1e18_per_ohm_m_s": {"900 K": 0.0004}, "undoped_conductivity_over_relaxation_time_by_axis_1e18_per_ohm_m_s": {"a": {"900 K": 0.00038}, "b": {"900 K": 0.0004}, "c": {"900 K": 0.00042}}, "undoped_carriers_of_each_sign_per_cm3": {"900 K": 2700000000000000.0}, "fermi_level_above_the_conduction_band_bottom_eV": {"300 K": [-0.01, 0.09, 0.38, null], "600 K": [-0.08, 0.06, 0.37, null], "900 K": [-0.18, 0.02, 0.35, null]}, "conductivity_mass_in_electron_masses": {"300 K": [0.18, 0.19, 0.25, null], "600 K": [0.19, 0.2, 0.25, null], "900 K": [0.21, 0.21, 0.26, null]}, "seebeck_mass_in_electron_masses": {"300 K": [0.17, 0.18, 0.2, null], "600 K": [0.18, 0.18, 0.2, null], "900 K": [0.18, 0.19, 0.21, null]}, "highest_power_factor_over_relaxation_time_1e10_W_per_m_K2_s": {"300 K": 1.7, "600 K": 4.5, "900 K": 8.1}, "doping_at_that_power_factor_per_cm3": {"300 K": 6e+18, "600 K": 2e+19, "900 K": 4e+19}, "seebeck_coefficient_at_that_power_factor_microvolt_per_K": {"300 K": -134, "600 K": -134, "900 K": -136}, "gap_of_these_bands_eV": 1.58}, "ground_state": {"method": "r²SCAN", "program": "dft", "energy_above_hull_meV_per_atom": 0, "magnetic_order": "none"}, "notes_on_the_results": {"notes": ["The bands have a gap of 1.58 eV, against a gap of 1.59 eV without spin–orbit coupling.", "Within 0.3 eV of their bottom, the conduction bands have minima at Γ (one valley).", "The sums count the calculated bands' states within 1.2 eV of the band edges, with BoltzTraP2's limit on the Fermi function's argument (fd._FD_XMAX) set to 60. For the second set, our script finds the mean squared velocity at each energy in bins of 0.005 meV, on up to eight randomly shifted k-meshes.", "BoltzTraP2 interpolated the bands from 311 k-points that symmetry leaves distinct, and misses further points near the edges by about 1 meV. The crystal's lattice planes lie up to 8.2 Å apart, so each k-point near a band edge was put on a line of 12 across the zone, at right angles to those planes. As a check, the sums were repeated with lines of half as many, and with a Fourier series that is smoother from one line to the next, each time with other random shifts. That changes the given tables of Seebeck coefficients and conductivities by 5% or less, with a coefficient's size taken as at least 86 μV/K and at most 500. Any that it changes by over 5%, or doesn't give, is null, as is an axis's coefficient wherever its conductivity is. So is any mass or power factor that rests on one, or itself changes by over 10%, or whose best doping isn't settled.", "The undoped values hang on the gap, and the coefficient above all on the assumption that electrons and holes have the same relaxation time. At 900 K they hold only for a perfect crystal, since a real one's defects can outnumber so few carriers. At 300 and 600 K so few carriers cross the gap that they aren't given.", "A Seebeck coefficient is also null where the Fermi level would lie over 0.5 eV beyond the gap, which wasn't calculated."]}, "run_times": {"this_property": ["r²SCAN+SOC single point with band energies, 6 runs (16 atoms, 36 k-points): from 29 s (bands at 4 k-points) to 5.2 min (bands at 112 k-points) on 16 vCPUs, summing to 11 min.", "BoltzTraP2, band interpolation and Boltzmann transport, 3 runs (16 atoms, 18 bands): from 27 s to 50 s (both of those: 311 irreducible k-points) on 4 vCPUs (AMD EPYC), summing to 1.9 min.", "BoltzTraP2, band interpolation and search for valleys (16 atoms, 18 bands, 93 irreducible k-points): 5 s on 4 vCPUs (AMD EPYC).", "Together these used 3.2 vCPU-hours."]}}